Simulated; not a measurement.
{"formula": "Rb2S", "space_group": "Fm-3m", "property": "relaxed structure and ground state", "method": {"name": "PBEsol", "program": "dft", "in_general": "The crystal is relaxed with density functional theory in a plane-wave PAW code, using PBEsol, a GGA functional, with spin. DFT starts from a learned potential's guess (PET-MAD or PET-OMat) where that lies near the starting structure, and from the starting structure too where the guess goes far. A few collinear magnetic orders are tried wherever a moment survives, and the relaxation keeps the starting symmetry unless such an order lowers it. All this is at 0 K, for perfectly ordered crystals, without zero-point energy, spin–orbit coupling, a Hubbard U or long-range dispersion forces."}, "values": {"volume_Å3_per_atom": 37.65, "density_g_per_cm3": 2.98, "formation_energy_eV_per_atom": -1.032, "band_gap_eV": 2.0, "least_direct_gap_eV": 2.43, "magnetic_order": "none"}, "structure": {"cell": {"a": 7.673}, "sites": [["Rb", "8c", 0.25, 0.25, 0.25], ["S", "4a", 0, 0, 0]], "relaxed_in": "PBEsol", "starting_structure": "a measured one from the Crystallography Open Database", "before_relaxation": {"space_group": "Fm-3m", "cell": {"a": 7.65}, "sites": [["Rb", "8c", 0.25, 0.25, 0.25], ["S", "4a", 0, 0, 0]]}}, "measured": ["Measured at an unlisted temperature: a = 7.650 Å (Wyckoff, Crystal Structures, volume 1, 1963; COD 9009068). The relaxed volume is 0.9% larger."], "notes_on_the_results": {"notes": ["Relaxed Rb₂S: space group Fm-3m, 3 atoms in the primitive cell, 37.65 Å³ per atom, 2.98 g/cm³", "Neighbours: Rb has 4 S at 3.32 Å [RbS₄ tetrahedron]. S has 8 Rb at 3.32 Å [SRb₈ cube]. The shortest Rb–Rb distance is 3.84 Å.", "Formation energy: −1.032 eV per atom, from bcc Rb (space group Im-3m) and orthorhombic S₈ (space group Fddd).", "Magnetism: no moments survive from a start with parallel spins.", "Band gap (PBEsol): 2.00 eV, indirect, from X to Γ. The least direct gap is 2.43 eV, at Γ."]}, "run_times": {"this_calculation": ["PBEsol single point (3 atoms, 5×5×5 k-mesh, spin-polarised): 3 s on 4 vCPUs (AMD EPYC).", "PBEsol relaxation, 2 runs (3 atoms): 3 s (5×5×5 k-mesh, 4 steps) and 3 s (7×7×7 k-mesh, 2 steps) on 4 vCPUs (AMD EPYC).", "PBEsol single point with band energies, 2 runs (3 atoms, 5×5×5 k-mesh): 2 s (bands at 5 k-points) and 3 s (bands at 30 k-points) on 4 vCPUs (AMD EPYC).", "Together these used 56 vCPU-seconds."]}}